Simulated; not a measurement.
{"formula": "CsLa(SeO4)2", "space_group": "P-3", "property": "orbital make-up of the electronic states", "method": {"name": "r²SCAN, with Löwdin's projections of the states", "program": "our DFT code", "known_error": "In our tests on 61 crystals, our DFT code and VASP agreed within 0.05 eV on a centre and 1 point on a share nine times in ten, but another choice of orbitals often changes a share by 10 to 60% of itself, and typically moves a centre by 0.1 eV, or by 0.3 for an early metal's d and 0.7 for a metal's p."}, "notes": ["Our DFT code projects the states on free atoms' orbitals, made orthogonal by Löwdin's method, and our own script averages over energy, so counts and shares are approximate.", "A shell's centre is the mean energy of the middle 80% of its filled states, over all its element's atoms, and its marks are the means around their 10% and 90% points. Its count includes its share of the bonds, so a formally empty shell has one too.", "What a shell has below the lowest energy that is counted, as in the 2s bands of N, O and F, is left out, so its count can be short.", "Energies are from the valence-band top, and states are counted down to −12 eV, or −17 for Cs 5p. A shell may have gaps between its marks, so its centre is a mean and needn't be a level. Weight in a distant band can pull a mark far out, and the centre too.", "The shares of the highest filled and the lowest empty state are means over any states that are degenerate with them. Those within 0.3 eV can differ, since a flatter band nearby can outweigh that state.", "The empty d shell of Cs isn't projected on, so the other atoms' shares take in part of that weight.", "The d shell of La is wide enough to take in part of the neighbours' states, so its weight in the filled states can be too high.", "The f shell of La is empty in the free atom, so its count is mixed in from other states, and its weight in the filled states depends much on the projection.", "r²SCAN puts the empty f levels of La too low, so their share of the lowest empty states can be too high.", "These states are calculated without spin–orbit coupling, which would split Cs 5p and Se 4p.", "The remaining notes are on the crystal's structure and ground state.", "The gap in r²SCAN is typically 20 to 30% too narrow, by our tests."], "caution": "Some of these results are doubtful; see the notes after them.", "structure": {"cell": {"a": 5.617, "c": 9.042}, "sites": [["Cs", "1a", 0, 0, 0], ["La", "1b", 0, 0, 0.5], ["Se", "2d", "1/3", "2/3", 0.2676], ["O", "2d", "1/3", "2/3", 0.089], ["O", "6g", 0.0908, 0.3682, 0.3333]], "relaxed_in": "r²SCAN", "starting_structure": "a calculated one from the Alexandria database"}, "values": {"filled_shells": {"Cs 5p": {"electrons_per_atom": 6.0, "centre_eV": -5.28, "lower_mark_eV": -5.5, "upper_mark_eV": -4.8}, "La 5d": {"electrons_per_atom": 1.0, "centre_eV": -3.0, "lower_mark_eV": -7.2, "upper_mark_eV": -0.8}, "La 4f": {"electrons_per_atom": 0.2, "centre_eV": -1.76, "lower_mark_eV": -5.3, "upper_mark_eV": -0.3}, "Se 4p": {"electrons_per_atom": 1.4, "centre_eV": -4.89, "lower_mark_eV": -5.5, "upper_mark_eV": -3.5}, "O 2p": {"electrons_per_atom": 4.8, "centre_eV": -1.77, "lower_mark_eV": -5.2, "upper_mark_eV": -0.2}}, "shares_within_0.3_eV_of_the_valence_band_top_percent": {"O 2p": 97, "La 5d": 1, "the rest": 2}, "shares_within_0.3_eV_of_the_conduction_band_bottom_percent": {"O 2p": 26, "La 4f": 7, "La 5d": 1, "the rest": 66}, "shares_of_the_highest_filled_state_percent": {"O 2p": 97, "the rest": 2}, "shares_of_the_lowest_empty_state_percent": {"O 2p": 23, "the rest": 76}}, "ground_state": {"method": "r²SCAN", "program": "our DFT code", "energy_above_hull_meV_per_atom": 45, "magnetic_order": "none"}, "notes_on_the_results": {"notes": ["The highest energy at which Cs 5p holds most of the states is −5.18 eV, with no empty range between that and the next filled states.", "The rest of the states lies in shells that aren't named, such as most elements' outer s, or in no orbital, as between the atoms. At the conduction-band bottom it is so large that the named shells are a poor description. Most metals' empty p shells aren't projected on, so their neighbours' counts and shares take in part of that weight.", "The remaining notes are on the crystal's structure and ground state.", "The crystal lies 45 meV per atom above another structure of this formula, one built by analogy with a form of RbLaSe₂O₈, in space group P2_1/c."]}, "run_times": {"this_property": ["Our DFT code, r²SCAN single point with density of states (12 atoms, 75 k-points, 864-point k-mesh for the density of states): 16 s on 16 vCPUs (AMD EPYC)."]}}